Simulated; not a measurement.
{"formula": "Pd5PtAl2", "space_group": "Pbam", "property": "plasma frequency and Fermi velocity", "method": {"name": "r²SCAN", "program": "The DFT code and BoltzTraP2 26.3.1", "known_error": "In our tests on 28 metals, its plasma frequencies missed the measured ones by 13% in the median and were mostly too high, most of all in the magnets Fe and FeSn, at 1.7 and 2.6 times the measured."}, "notes": ["BoltzTraP2 interpolated the bands from 7245 irreducible k-points. The sums over the Fermi surface are at 300 K, without spin–orbit coupling. The plasma frequency is Drude's, unscreened. All electrons are taken to have one mean free path λ, which isn't calculated. Correlations that make electrons heavier are left out."], "structure": {"cell": {"a": 5.484, "b": 10.971, "c": 3.865}, "sites": [["Pd", "2a", 0, 0, 0], ["Pd", "4g", 0.0046, 0.2492, 0], ["Pd", "4h", 0.247, 0.8733, 0.5], ["Pt", "2c", 0, 0.5, 0], ["Al", "4h", 0.2455, 0.6229, 0.5]], "relaxed_in": "r²SCAN", "starting_structure": "a calculated one from the Alexandria database"}, "values": {"plasma_frequency_eV": 4.72, "rms_fermi_velocity_1e5_m_per_s": 4.08, "resistivity_times_mean_free_path_1e-16_ohm_m2": 10.6, "lowest_plasma_frequency_eV": 4.59, "highest_plasma_frequency_eV": 4.81, "resistivity_times_mean_free_path_along_best_axis_1e-16_ohm_m2": 10.3, "resistivity_times_mean_free_path_along_worst_axis_1e-16_ohm_m2": 11.0}, "ground_state": {"method": "r²SCAN", "program": "dft", "energy_above_hull_meV_per_atom": 50, "magnetic_order": "none"}, "notes_on_the_results": {"notes": ["The plasma frequency is 4.81 eV along a, 4.77 along b and 4.59 along c, with a root mean square of 4.72. On their own k-mesh, these sums have 0.75 states per eV and atom at the Fermi level.", "The resistivity times λ is 10.3 × 10⁻¹⁶ Ω m² along a, 10.5 along b and 11.0 along c, with a harmonic mean of 10.6."]}, "run_times": {"this_property": ["r²SCAN single point with band energies, 26 runs (16 atoms, 180 k-points): from 19 s to 84 s (both of those: bands at 659 k-points) on 16 vCPUs, summing to 19 min.", "BoltzTraP2, band interpolation and Boltzmann transport, 5 runs (16 atoms): from 6 s (11 bands, 165 irreducible k-points) to 53 s (11 bands, 2,699 irreducible k-points) on 4 vCPUs (Intel Xeon), summing to 89 s.", "BoltzTraP2, band interpolation and Boltzmann transport (16 atoms, 11 bands, 7,245 irreducible k-points): 5.1 min on 32 vCPUs (AMD EPYC).", "Together these used 7.9 vCPU-hours."]}}